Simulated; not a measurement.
{"formula": "Mg2RhSi2", "space_group": "P4/mbm", "property": "orbital make-up of the electronic states", "method": {"name": "r²SCAN, with Löwdin's projections of the states", "program": "our DFT code", "known_error": "In our tests on 61 crystals, our DFT code and VASP agreed within 0.05 eV on a centre and 1 point on a share nine times in ten, but another choice of orbitals often changes a share by 10 to 60% of itself, and typically moves a centre by 0.1 eV, or by 0.3 for an early metal's d and 0.7 for a metal's p."}, "notes": ["Our DFT code projects the states on free atoms' orbitals, made orthogonal by Löwdin's method, and our own script averages over energy, so counts and shares are approximate.", "A shell's centre is the mean energy of the middle 80% of its filled states, over all its element's atoms, and its marks are the means around their 10% and 90% points. Its count includes its share of the bonds, so a formally empty shell has one too.", "Energies are from the Fermi level, and states are counted down to −12 eV, or −17 for Si 3p. A shell may have gaps between its marks, so its centre is a mean and needn't be a level. Weight in a distant band can pull a mark far out, and the centre too.", "Densities of states are of both spins, and are converged to about 5%, except beside narrow peaks and in dips. Those at the Fermi level are averaged over about 0.1 eV, so beside a steep edge they take in its tail.", "The rest of the states lies in shells that aren't named, such as most elements' outer s, or in no orbital, as between the atoms. Most metals' empty p shells aren't projected on, so their neighbours' counts and shares take in part of that weight."], "caution": "The crystal's structure or ground state is in some doubt; see the notes after the results.", "structure": {"cell": {"a": 6.244, "c": 4.132}, "sites": [["Mg", "4g", 0.1765, 0.6765, 0], ["Rh", "2b", 0, 0, 0.5], ["Si", "4h", 0.3666, 0.8666, 0.5]], "relaxed_in": "r²SCAN", "starting_structure": "a calculated one from the Open Quantum Materials Database"}, "values": {"filled_shells": {"Rh 4d": {"electrons_per_atom": 8.6, "centre_eV": -2.68, "lower_mark_eV": -4.8, "upper_mark_eV": -1.2}, "Si 3p": {"electrons_per_atom": 3.5, "centre_eV": -3.33, "lower_mark_eV": -6.9, "upper_mark_eV": -0.7}}, "states_at_the_fermi_level_per_eV_per_atom": 0.17, "mean_states_per_eV_per_atom_in_ranges_from_the_fermi_level": {"−1.5 to 0 eV": 0.49, "−0.3 to 0 eV": 0.24, "0 to 0.3 eV": 0.15, "0 to 1.5 eV": 0.21}, "shares_at_the_fermi_level_percent": {"Si 3p": 52, "Rh 4d": 30, "the rest": 18}, "states_at_the_fermi_level_per_eV_per_atom_of_its_element": {"Rh 4d": 0.26, "Si 3p": 0.22}}, "ground_state": {"method": "r²SCAN", "program": "our DFT code", "energy_above_hull_meV_per_atom": 34, "magnetic_order": "none"}, "notes_on_the_results": {"notes": ["Within 1.5 eV of the Fermi level the density of states, per eV and atom and averaged over about 0.1 eV, is highest (0.78) at −1.35 eV. Within 1.5 eV of the Fermi level it is lowest (0.13) at +0.60 eV.", "The remaining notes are on the crystal's structure and ground state.", "Another structure of this formula, one from OQMD in space group C2/m, lies 23 meV per atom below the crystal."]}, "run_times": {"this_property": ["Our DFT code, r²SCAN single point with density of states (10 atoms, 324 k-points, 1,936-point k-mesh for the density of states): 12 s on 16 vCPUs (AMD EPYC)."]}}